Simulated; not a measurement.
{"formula": "Ca2PtSnO6", "space_group": "P2_1/c", "property": "point defect", "of": {"defect": "Sb on Sn's site"}, "method": {"name": "r²SCAN supercell at one k-point, searched from several starting structures in PBEsol, corrected for its size, and set against HSE06's band edges", "program": "VASP 6.6.1, with our DFT code for the band edges and the permittivity, and pydefect 0.10.1 for the correction"}, "notes": ["Charges from +1 to −1 were calculated, in a supercell of 80 atoms whose images lie 10.9 Å apart. There, at one mean-value k-point, away from Γ, VASP relaxed ten defect structures with PBEsol, and then, with r²SCAN, the best at each charge that the defect held. A relaxation stops, often at its first step in the second functional, once it is predicted to gain under 4 meV more in the first or 8 meV in the second, and that gain is counted. One that runs out of steps may have up to 50 meV left. The size correction (after Kumagai and Oba) uses a static permittivity of 12.8 to 15.7 by axis.", "Only the nearest neighbours are listed, so longer bonds may be left out. In such a compound of Pt, HSE06's gap may be too wide as well as too narrow, and the levels' depths err with it. The edges' error also passes into the formation energies of charged states, and of those with a shallow or localised carrier.", "The remaining notes are on the crystal's structure and ground state.", "In our tests on compounds of Rh, Ir, Pd, Pt or Au with oxygen or a halogen, the gap in r²SCAN was typically 30 to 50% narrower than HSE06's, which may itself be too wide."], "caution": "Some of these results are doubtful; see the notes after them.", "structure": {"cell": {"a": 5.456, "b": 5.64, "c": 9.451, "beta": 124.56}, "sites": [["Ca", "4e", 0.2319, 0.0589, 0.7487], ["Pt", "2a", 0, 0, 0], ["Sn", "2d", 0.5, 0, 0.5], ["O", "4e", 0.1398, 0.2014, 0.4462], ["O", "4e", 0.245, 0.6999, 0.4441], ["O", "4e", 0.3537, 0.0382, 0.2471]], "relaxed_in": "r²SCAN", "starting_structure": "a calculated one from the Alexandria database"}, "values": {"host_band_gap_eV": 2.76, "stable_charges": null, "transition_levels": [{"charges": "+1/0", "above_valence_band_eV": null, "below_conduction_band_eV": null}, {"charges": "0/-1", "above_valence_band_eV": null, "below_conduction_band_eV": null}], "formation_energy_with_fermi_level_at_valence_band_top_eV": {"+1": -1.17, "0": null, "-1": 3.64}, "formation_energy_with_fermi_level_in_mid_gap_eV": null, "growth_for_these_energies": {"favours_the_defect": "most", "chemical_potentials_from_elements_at_0_K_eV": {"Sb": -3.42, "Sn": -3.53}, "in_equilibrium_with": ["the phases into which the crystal would decompose, in its place", "elemental Pt", "solid CaPtO₃ from the Materials Project", "solid CaSnO₃ from the Materials Project", "solid Ca₂Sb₂O₇ from the Materials Project", "solid Ca₂SnO₄ from the Materials Project"]}, "unpaired_electrons": {"+1": 0, "0": 1, "-1": 0}}, "ground_state": {"method": "r²SCAN", "program": "our DFT code", "energy_above_hull_meV_per_atom": 37, "magnetic_order": "none"}, "notes_on_the_results": {"notes": ["Aligned by the mean electrostatic potential, HSE06's valence-band top lies 0.91 eV below r²SCAN's, and its conduction-band bottom 0.26 eV above r²SCAN's, whose gap is 1.59 eV with the supercell's settings. These values leave out spin–orbit coupling, which narrows the ground state's gap by 0.09 eV. Unless it is said below, a deep level stays put while those edges move, so its depth changes by that edge's shift.", "The charges' crossing (+1/−1) lies 2.41 eV above the valence-band top.", "At a charge of +1, it has 6 O at 2.01 Å, where Sn had 6 O at 2.06 Å. At a charge of −1, it has 6 O at 2.06 Å, where Sn had 6 O at 2.06 Å. At a charge of 0 the defect has the localised electron. 46% of its orbital is on one Pt, with 19% in all on two O nearby. The Pt's 6 bonds to O, of 2.02 to 2.06 Å, lengthen by between 0.01 and 0.14 Å.", "These energies put the crystal 37 meV per atom above its competing phases of other formulas, so it is taken as level with them, which narrows the chemical potentials' range or fixes them.", "The following capture's numbers are only for information, and aren't settled, since the energy of one of its two charges isn't. At a charge of 0 the defect can capture a hole from the valence-band top, which frees 2.07 eV. The atoms then move, by 1.9 amu^½ Å in mass-weighted distance, and give 0.65 eV to phonons, so the emission peaks at 1.42 eV. Of that relaxation, 0.18 eV is the correction for the cell's size, mostly for the ions' polarisation beyond it. The motion and its forces are only those within the cell. By the forces that set off that motion, the phonons' mean energy is 66 meV, and so the Huang–Rhys factor is 9.9. That makes the band 0.49 eV wide at half its height in the cold, and 0.53 eV at 300 K. The two states' parabolas cross 0.77 eV up, which is the classical barrier to capture without light. Any error in HSE06's gap passes into these energies.", "At a charge of 0 the electron is loosely trapped. In our tests such ones came out up to 1.1 eV deeper than in HSE06, so that charge's energy and levels aren't settled. That charge may be the lowest in mid-gap, so the energy there isn't settled.", "These numbers aren't settled, and are only for information. The charges that came out stable are +1, 0 and −1. With the Fermi level at the valence-band top, the formation energy came out at 0.90 eV at a charge of 0. A localised carrier's energy is from an orbital of the distorted cell without it, and moves with its band edge from r²SCAN to HSE06. Counted from the valence-band top, the runs put the level (+1/0) at 2.07 eV and the level (0/−1) at 2.74 eV. In mid-gap the formation energy came out at 0.21 eV.", "O₂ is taken as no richer than at 1000 K and 1 bar, and all else is at 0 K. With the Fermi level less than 1.17 eV above the valence-band top its energy is below zero, so it would form until it had pushed the Fermi level back."], "on_the_method": {"known_error": "Twenty donors' levels were 0.15 eV from measured ones on average, but the seven deeper than 0.1 eV were 0.4 off and the worst 1.4; formation energies were 0.5 eV off for Schottky and Frenkel pairs, nearly all in halides, and a like calculation of neutral oxygen vacancies was 0.8 eV off."}}, "run_times": {"this_property": ["Our DFT code, r²SCAN single point (20 atoms, 36 k-points): 11 s on 4 vCPUs (AMD EPYC).", "Our DFT code, HSE06 single point with band energies (20 atoms, 40 k-points, bands at 2 k-points): 87 s on 16 vCPUs (AMD EPYC).", "Our DFT code, r²SCAN single point with band energies (20 atoms, 72 k-points, bands at 4 k-points): 14 s on 4 vCPUs (AMD EPYC).", "Our DFT code, r²SCAN DFPT Γ-point phonons, permittivity and Born charges with their ground state (20 atoms, 72 k-points, further k-points of its own for the field's response): 91 s on 16 vCPUs (AMD EPYC).", "pydefect, finite-size charge corrections, 14 runs: 2 to 7 s each on 4 vCPUs (AMD EPYC), summing to 36 s.", "Its runs, timed or not, include those on the perfect crystal, and any on an element, but not those behind its hull of competing phases."]}}